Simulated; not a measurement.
{"formula": "Cd5Te4Se", "space_group": "P3m1", "property": "infrared spectrum", "method": {"name": "r²SCAN+rVV10, from the harmonic vibrations at Γ and the Born charges, with the response to a field in r²SCAN", "program": "dft", "known_error": "In our tests of r²SCAN on 200 measured infrared and Raman lines of 41 crystals, half of the frequencies were within 1.6% and nine in ten within 7%, soft ones worst, but no intensity was compared with a measurement."}, "notes": ["By symmetry, the optical modes are 19A1 + 19E, seen in both Raman and infrared spectra.", "Only a few kinds of bond are examined in naming a mode's motion, so it may also stretch others.", "The lines are at their harmonic, transverse frequencies. Stability away from Γ wasn't calculated. Intensities are areas, averaged over directions and for a mole of the formula as it's written. A relative one has the largest as 100. Brackets give the direction of the field that is absorbed. Only the main shares of the kinetic energy are given.", "The values leave out spin–orbit coupling.", "The remaining notes are on the crystal's structure and ground state.", "Without spin–orbit coupling, a narrow gap in r²SCAN+rVV10 of a compound of Sb, Te, Hg or Tl can be too wide as well as too narrow.", "With spin–orbit coupling a gap in r²SCAN+rVV10 is usually too narrow, so it needn't be nearer the real one than the gap without."], "caution": "Some of these results are doubtful; see the notes after them.", "structure": {"cell": {"a": 4.546, "c": 37.244}, "sites": [["Cd", "1a", 0, 0, 0], ["Cd", "1a", 0, 0, 0.1928], ["Cd", "1a", 0, 0, 0.3853], ["Cd", "1a", 0, 0, 0.5902], ["Cd", "1a", 0, 0, 0.795], ["Cd", "1b", "1/3", "2/3", 0.0901], ["Cd", "1b", "1/3", "2/3", 0.2829], ["Cd", "1b", "1/3", "2/3", 0.4877], ["Cd", "1b", "1/3", "2/3", 0.6926], ["Cd", "1b", "1/3", "2/3", 0.8973], ["Te", "1a", 0, 0, 0.1167], ["Te", "1a", 0, 0, 0.3096], ["Te", "1a", 0, 0, 0.5144], ["Te", "1a", 0, 0, 0.7192], ["Te", "1a", 0, 0, 0.9239], ["Te", "1b", "1/3", "2/3", 0.412], ["Te", "1b", "1/3", "2/3", 0.6168], ["Te", "1b", "1/3", "2/3", 0.8216], ["Se", "1b", "1/3", "2/3", 0.019], ["Se", "1b", "1/3", "2/3", 0.2118]], "relaxed_in": "r²SCAN+rVV10", "starting_structure": "a calculated one from the Alexandria database"}, "values": {"infrared_active_lines": 38, "strongest_line_cm-1": 145, "its_intensity_km_per_mol": 461, "total_intensity_km_per_mol": 1255, "highest_polar_longitudinal_frequency_cm-1": 192, "lines": [{"frequency_cm-1": 12, "symmetry": "E (⊥ c)", "relative_intensity": 0, "raman_active": true, "kinetic_energy": "Cd 50%, Te 43%"}, {"frequency_cm-1": 12, "symmetry": "E (⊥ c)", "relative_intensity": 0, "raman_active": true, "kinetic_energy": "Cd 49%, Te 46%"}, {"frequency_cm-1": 20, "symmetry": "E (⊥ c)", "relative_intensity": 0, "raman_active": true, "kinetic_energy": "Cd 50%, Te 45%"}, {"frequency_cm-1": 21, "symmetry": "E (⊥ c)", "relative_intensity": 0, "raman_active": true, "kinetic_energy": "Cd 50%, Te 46%"}, {"frequency_cm-1": 24, "symmetry": "E (⊥ c)", "relative_intensity": 0, "raman_active": true, "kinetic_energy": "Cd 51%, Te 48%"}, {"frequency_cm-1": 25, "symmetry": "E (⊥ c)", "relative_intensity": 0, "raman_active": true, "kinetic_energy": "Cd 52%, Te 48%"}, {"frequency_cm-1": 25, "symmetry": "E (⊥ c)", "relative_intensity": 0, "raman_active": true, "kinetic_energy": "Cd 52%, Te 48%"}, {"frequency_cm-1": 29, "symmetry": "E (⊥ c)", "relative_intensity": 0, "raman_active": true, "kinetic_energy": "Cd 60%, Se 24%, Te 15%"}, {"frequency_cm-1": 29, "symmetry": "E (⊥ c)", "relative_intensity": 0, "raman_active": true, "kinetic_energy": "Cd 60%, Se 20%, Te 20%"}, {"frequency_cm-1": 31, "symmetry": "A1 (∥ c)", "relative_intensity": 0, "raman_active": true, "kinetic_energy": "Cd 49%, Te 47%"}, {"frequency_cm-1": 32, "symmetry": "A1 (∥ c)", "relative_intensity": 0, "raman_active": true, "kinetic_energy": "Cd 50%, Te 40%"}, {"frequency_cm-1": 60, "symmetry": "A1 (∥ c)", "relative_intensity": 0, "raman_active": true, "kinetic_energy": "Cd 50%, Te 48%"}, {"frequency_cm-1": 62, "symmetry": "A1 (∥ c)", "relative_intensity": 0, "raman_active": true, "kinetic_energy": "Cd 53%, Te 37%"}, {"frequency_cm-1": 84, "symmetry": "A1 (∥ c)", "relative_intensity": 0, "raman_active": true, "kinetic_energy": "Cd 55%, Te 42%"}, {"frequency_cm-1": 88, "symmetry": "A1 (∥ c)", "relative_intensity": 0, "raman_active": true, "kinetic_energy": "Cd 60%, Te 29%"}, {"frequency_cm-1": 102, "symmetry": "A1 (∥ c)", "relative_intensity": 0, "raman_active": true, "kinetic_energy": "Cd 66%, Te 26%"}, {"frequency_cm-1": 104, "symmetry": "A1 (∥ c)", "relative_intensity": 0, "raman_active": true, "kinetic_energy": "Cd 64%, Te 30%"}, {"frequency_cm-1": 111, "symmetry": "A1 (∥ c)", "relative_intensity": 0, "raman_active": true, "kinetic_energy": "Cd 68%, Te 27%"}, {"frequency_cm-1": 142, "symmetry": "A1 (∥ c)", "relative_intensity": 76, "raman_active": true, "kinetic_energy": "Te 52%, Cd 47%", "motion": "stretches Cd–Te"}, {"frequency_cm-1": 145, "symmetry": "E (⊥ c)", "relative_intensity": 4, "raman_active": true, "kinetic_energy": "Cd 51%, Te 49%", "motion": "stretches Cd–Te"}, {"frequency_cm-1": 145, "symmetry": "E (⊥ c)", "relative_intensity": 14, "raman_active": true, "kinetic_energy": "Cd 50%, Te 42%", "motion": "stretches Cd–Te"}, {"frequency_cm-1": 145, "symmetry": "E (⊥ c)", "relative_intensity": 0, "raman_active": true, "kinetic_energy": "Te 50%, Cd 50%", "motion": "stretches Cd–Te"}, {"frequency_cm-1": 145, "symmetry": "E (⊥ c)", "relative_intensity": 15, "raman_active": true, "kinetic_energy": "Cd 50%, Te 49%", "motion": "stretches Cd–Te"}, {"frequency_cm-1": 145, "symmetry": "E (⊥ c)", "relative_intensity": 17, "raman_active": true, "kinetic_energy": "Cd 49%, Te 45%", "motion": "stretches Cd–Te"}, {"frequency_cm-1": 145, "symmetry": "E (⊥ c)", "relative_intensity": 7, "raman_active": true, "kinetic_energy": "Cd 52%, Te 46%", "motion": "stretches Cd–Te"}, {"frequency_cm-1": 145, "symmetry": "E (⊥ c)", "relative_intensity": 0, "raman_active": true, "kinetic_energy": "Te 51%, Cd 48%", "motion": "stretches Cd–Te"}, {"frequency_cm-1": 145, "symmetry": "E (⊥ c)", "relative_intensity": 100, "raman_active": true, "kinetic_energy": "Cd 53%, Te 45%", "motion": "stretches Cd–Te"}, {"frequency_cm-1": 147, "symmetry": "E (⊥ c)", "relative_intensity": 3, "raman_active": true, "kinetic_energy": "Se 54%, Cd 38%", "motion": "stretches Cd–Se"}, {"frequency_cm-1": 147, "symmetry": "E (⊥ c)", "relative_intensity": 14, "raman_active": true, "kinetic_energy": "Se 52%, Cd 37%", "motion": "stretches Cd–Se"}, {"frequency_cm-1": 149, "symmetry": "A1 (∥ c)", "relative_intensity": 3, "raman_active": true, "kinetic_energy": "Te 62%, Cd 38%", "motion": "stretches Cd–Te"}, {"frequency_cm-1": 152, "symmetry": "A1 (∥ c)", "relative_intensity": 0, "raman_active": true, "kinetic_energy": "Te 59%, Cd 40%", "motion": "stretches Cd–Te"}, {"frequency_cm-1": 156, "symmetry": "A1 (∥ c)", "relative_intensity": 0, "raman_active": true, "kinetic_energy": "Te 54%, Cd 45%", "motion": "stretches Cd–Te"}, {"frequency_cm-1": 158, "symmetry": "A1 (∥ c)", "relative_intensity": 6, "raman_active": true, "kinetic_energy": "Te 51%, Cd 43%", "motion": "stretches Cd–Te"}, {"frequency_cm-1": 160, "symmetry": "A1 (∥ c)", "relative_intensity": 0, "raman_active": true, "kinetic_energy": "Te 51%, Cd 48%", "motion": "stretches Cd–Te"}, {"frequency_cm-1": 165, "symmetry": "A1 (∥ c)", "relative_intensity": 0, "raman_active": true, "kinetic_energy": "Cd 50%, Te 49%", "motion": "stretches Cd–Te"}, {"frequency_cm-1": 167, "symmetry": "A1 (∥ c)", "relative_intensity": 0, "raman_active": true, "kinetic_energy": "Cd 52%, Te 48%", "motion": "stretches Cd–Te"}, {"frequency_cm-1": 187, "symmetry": "A1 (∥ c)", "relative_intensity": 10, "raman_active": true, "kinetic_energy": "Se 59%, Cd 37%", "motion": "stretches Cd–Se"}, {"frequency_cm-1": 192, "symmetry": "A1 (∥ c)", "relative_intensity": 0, "raman_active": true, "kinetic_energy": "Se 63%, Cd 36%", "motion": "stretches Cd–Se"}]}, "ground_state": {"method": "r²SCAN+rVV10", "program": "dft", "energy_above_hull_meV_per_atom": 14, "magnetic_order": "none"}, "notes_on_the_results": {"notes": ["The Born charges, as means over directions and each element's atoms, are 2.19 for Cd, −2.13 for Te and −2.41 for Se.", "The lowest vibration at Γ, at 12 cm⁻¹, is too near zero to tell whether the crystal would distort.", "The remaining notes are on the crystal's structure and ground state.", "The ground state's band edges weren't searched for again with spin–orbit coupling, so its gap with that may be too wide."]}, "run_times": {"this_property": ["r²SCAN+rVV10 finite-difference Γ-point phonons with their ground state (20 atoms, 64 k-points): 11 min on 16 vCPUs (AMD EPYC).", "r²SCAN DFPT permittivity and Born charges with their ground state (20 atoms, 64 k-points, 288-point k-mesh for the density and further k-points of its own for the field's response): 8.4 min on 16 vCPUs (AMD EPYC).", "Together these used 5.1 vCPU-hours."]}}